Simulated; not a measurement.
{"formula": "Cu2NiSn", "space_group": "Pmmn", "property": "Bader charges", "method": {"name": "r²SCAN, with Bader's analysis of the density", "program": "our DFT code", "known_error": "In our tests on over 100 crystals, our DFT code's and VASP's mean charges of an element differed by 0.01 e in the median, and by about 0.3 e at most, in perchlorates, where our DFT code's match a calculation with all the electrons."}, "notes": ["A Bader charge is not an oxidation state: in a salt it's usually smaller, and in an alloy it also counts how the atoms share the space.", "Our own script averages the atoms' charges, and gives any maximum of the density on a bond between two like atoms of a non-metal or metalloid to those atoms.", "Electrons between the atoms, as in an electride, count as an atom's unless the density has a maximum there.", "The values leave out spin–orbit coupling."], "values": {"mean_charges_e": {"Cu": -0.06, "Ni": -0.25, "Sn": 0.36}, "mean_basin_volumes_Å3": {"Cu": 12.2, "Ni": 12.6, "Sn": 16.7}}, "structure": {"origin_choice": 2, "cell": {"a": 4.292, "b": 5.239, "c": 4.768}, "sites": [["Cu", "4e", 0.25, 0.0011, 0.1451], ["Ni", "2a", 0.25, 0.25, 0.6673], ["Sn", "2b", 0.25, 0.75, 0.6472]], "relaxed_in": "r²SCAN", "starting_structure": "a calculated one from the Open Quantum Materials Database"}, "ground_state": {"method": "r²SCAN", "program": "our DFT code", "energy_above_hull_meV_per_atom": 88, "magnetic_order": "none"}, "run_times": {"this_property": ["Our DFT code, r²SCAN single point with Bader charges (8 atoms, 864 k-points): 31 s on 4 vCPUs (Intel Xeon)."]}}